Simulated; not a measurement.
{"formula": "Y3Au4Ga7", "space_group": "C2/m", "property": "orbital make-up of the electronic states", "method": {"name": "r²SCAN, with Löwdin's projections of the states", "program": "our DFT code", "known_error": "In our tests on 61 crystals, our DFT code and VASP agreed within 0.05 eV on a centre and 1 point on a share nine times in ten, but another choice of orbitals often changes a share by 10 to 60% of itself, and typically moves a centre by 0.1 eV, or by 0.3 for an early metal's d and 0.7 for a metal's p."}, "notes": ["Our DFT code projects the states on free atoms' orbitals, made orthogonal by Löwdin's method, and our own script averages over energy, so counts and shares are approximate.", "A shell's centre is the mean energy of the middle 80% of its filled states, over all its element's atoms, and its marks are the means around their 10% and 90% points. Its count includes its share of the bonds, so a formally empty shell has one too.", "Energies are from the Fermi level, and states are counted down to −12 eV, or −17 for Y 4d, Ga 4s and Ga 4p. A shell may have gaps between its marks, so its centre is a mean and needn't be a level. Weight in a distant band can pull a mark far out, and the centre too.", "Densities of states are of both spins, and are converged to about 5%, except beside narrow peaks and in dips. Those at the Fermi level are averaged over about 0.1 eV, so beside a steep edge they take in its tail.", "The rest of the states lies in shells that aren't named, such as most elements' outer s, or in no orbital, as between the atoms. Most metals' empty p shells aren't projected on, so their neighbours' counts and shares take in part of that weight.", "The d shell of Y is wide enough to take in part of the neighbours' states, so its weight in the filled states and at the Fermi level can be too high.", "These states are calculated without spin–orbit coupling, which would split Au 5d."], "values": {"filled_shells": {"Y 4d": {"electrons_per_atom": 2.1, "centre_eV": -2.67, "lower_mark_eV": -7.3, "upper_mark_eV": -0.4}, "Au 5d": {"electrons_per_atom": 9.5, "centre_eV": -5.52, "lower_mark_eV": -6.6, "upper_mark_eV": -4.1}, "Ga 4s": {"electrons_per_atom": 1.2, "centre_eV": -6.75, "lower_mark_eV": -9.8, "upper_mark_eV": -2.1}, "Ga 4p": {"electrons_per_atom": 2.3, "centre_eV": -3.53, "lower_mark_eV": -7.9, "upper_mark_eV": -0.7}}, "states_at_the_fermi_level_per_eV_per_atom": 0.28, "mean_states_per_eV_per_atom_in_ranges_from_the_fermi_level": {"−1.5 to 0 eV": 0.42, "−0.3 to 0 eV": 0.31, "0 to 0.3 eV": 0.29, "0 to 1.5 eV": 0.34}, "shares_at_the_fermi_level_percent": {"Ga 4p": 38, "Y 4d": 37, "Ga 4s": 9, "Au 5d": 7, "the rest": 9}, "states_at_the_fermi_level_per_eV_per_atom_of_its_element": {"Y 4d": 0.48, "Au 5d": 0.072, "Ga 4s": 0.047, "Ga 4p": 0.21}}, "structure": {"cell": {"a": 16.057, "b": 4.305, "c": 9.695, "beta": 127.28}, "sites": [["Y", "2a", 0, 0, 0], ["Y", "4i", 0.3129, 0, 0.3102], ["Au", "4i", 0.1364, 0, 0.4085], ["Au", "4i", 0.3483, 0, 0.9789], ["Ga", "2c", 0, 0, 0.5], ["Ga", "4i", 0.1502, 0, 0.8715], ["Ga", "4i", 0.3295, 0, 0.7004], ["Ga", "4i", 0.4945, 0, 0.701]], "relaxed_in": "r²SCAN", "starting_structure": "a calculated one from the Alexandria database"}, "ground_state": {"method": "r²SCAN", "program": "our DFT code", "energy_above_hull_meV_per_atom": 2, "magnetic_order": "none"}, "notes_on_the_results": {"notes": ["Within 1.5 eV of the Fermi level the density of states, per eV and atom and averaged over about 0.1 eV, is highest (0.51) at −1.00 eV. Within 1.5 eV of the Fermi level it is lowest (0.28) at the Fermi level."]}, "run_times": {"this_property": ["Our DFT code, r²SCAN single point with density of states (14 atoms, 9×9×9 k-mesh, 17×17×17 k-mesh for the density of states): 4.3 min on 16 vCPUs (AMD EPYC)."]}}